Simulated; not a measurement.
{"formula": "CsK2GaBi2", "space_group": "Ibam", "property": "relaxed structure and formation energy", "method": {"name": "r²SCAN+rVV10", "program": "dft"}, "notes": ["A learned potential took the relaxation's first steps, and DFT finished it. No distortion of lower symmetry was looked for, except any that an order of spins or orbitals brings, so the crystal may be unstable against one.", "The hull is built from a list of measured and predicted phases of these elements, in the same method. Most of those were relaxed by a learned potential and then loosely by DFT, which in a few left the potential's cell as it was.", "Without spin–orbit coupling, which lowers free atoms of Tl, Pb, Bi and Po, the cohesive energy is too high.", "The formation energy is relative to bcc Cs, bcc K, α-Ga and rhombohedral Bi.", "Our list of phases has no other structure of this formula, so none was compared.", "Without spin–orbit coupling, the gap in r²SCAN+rVV10 of a compound of Pb, Bi or Po can be far wider than the real one, as it is in PbTe and Bi₂Te₃.", "With spin–orbit coupling a gap in r²SCAN+rVV10 is usually too narrow, so it needn't be nearer the real one than the gap without."], "caution": "Some of these results are doubtful; see the notes after them.", "structure": {"cell": {"a": 9.667, "b": 13.9, "c": 7.503}, "sites": [["Cs", "4a", 0, 0, 0.25], ["K", "8j", 0.1685, 0.3255, 0], ["Ga", "4b", 0.5, 0, 0.25], ["Bi", "8j", 0.1716, 0.5961, 0]], "relaxed_in": "r²SCAN+rVV10", "before_relaxation": {"source": "a calculated one from the Alexandria database", "space_group": "Ibam", "cell": {"a": 9.797, "b": 14.175, "c": 7.773}, "sites": [["Cs", "4a", 0, 0, 0.25], ["K", "8j", 0.1644, 0.3229, 0], ["Ga", "4b", 0.5, 0, 0.25], ["Bi", "8j", 0.1733, 0.592, 0]]}}, "values": {"formation_energy_eV_per_atom": -0.434, "energy_above_hull_meV_per_atom": 44, "cohesive_energy_eV_per_atom": 2.23, "band_gap_eV": 0.35, "gap_is_direct": true, "least_direct_gap_eV": 0.35, "density_g_per_cm3": 4.6, "volume_Å3_per_atom": 42.01, "magnetic_order": "none", "formation_energy_with_spin_orbit_eV_per_atom": -0.431, "band_gap_with_spin_orbit_eV": 0.0, "states_at_fermi_level_with_spin_orbit_per_eV_per_atom": null, "dimensions_of_bonding": 3, "is_polar": false, "nearest_neighbours_Å": {"Ga–Bi": 2.84, "K–Bi": 3.46, "Cs–Cs": 3.75}, "neighbours": {"Cs": "2 Cs at 3.75 Å, 4 Bi at 3.92 Å and 4 K at 4.44 Å", "K": "5 Bi at 3.46 to 3.91 Å, 2 Ga at 3.47 Å and 2 Cs at 4.44 Å", "Ga": "4 Bi at 2.84 Å and 4 K at 3.47 Å", "Bi": "2 Ga at 2.84 Å (83° apart), 5 K at 3.46 to 3.91 Å and 2 Cs at 3.92 Å"}, "shortest_distances_of_other_pairs_Å": {"Ga–Ga": 3.75}, "lowest_mixture_of_other_formulas": [{"formula": "K6GaBi3", "space_group": "P2_1/m", "share_of_atoms": 0.535, "formation_energy_eV_per_atom": -0.49, "structure_is_by_analogy": true}, {"formula": "Cs2GaBi2", "space_group": "Pnma", "share_of_atoms": 0.417, "formation_energy_eV_per_atom": -0.487, "structure_is_by_analogy": true}, {"formula": "K3Ga13", "space_group": "Cmcm", "share_of_atoms": 0.033, "formation_energy_eV_per_atom": -0.21, "structure_is_from": "the Materials Project"}, {"formula": "K2GaBi2", "space_group": "Pnma", "share_of_atoms": 0.015, "formation_energy_eV_per_atom": -0.432, "structure_is_by_analogy": true}], "energy_above_that_mixture_meV_per_atom": 44}, "notes_on_the_results": {"notes": ["The values with spin–orbit coupling rest on a further run, with no atom moved. All the others leave it out. Its states at the Fermi level have no value with spin–orbit coupling, since the mesh of k-points doesn't resolve so few.", "With a gap as narrow as this crystal's, r²SCAN+rVV10 can put the wrong valley lowest, as it does in Ge.", "No moments survive from a start with parallel spins.", "The band gap is direct, at Γ.", "With spin–orbit coupling it has no gap, as the valence and conduction bands touch."], "on_the_method": {"known_error": "On compounds with a large volume per atom in our tests, it missed measured formation enthalpies by 0.06 eV per atom and volumes by 1.7% on average. Its competing phases and elements may have used any of our builds. Put on one zero, their energies agreed within 0.13 meV per atom in nine of ten, but about one magnetic run in fifty ended in another state."}}, "run_times": {"relaxation_and_ground_state": ["The learned potential PET-MAD, first guess at the structure, which DFT may not use (12 atoms): 13 s on 4 vCPUs (Intel Xeon).", "r²SCAN+rVV10 single point, 4 runs (12 atoms): from 14 s (32 k-points, light settings) to 24 s (32 k-points, spin-polarised, light settings) on 4 vCPUs (Intel Xeon), summing to 76 s.", "r²SCAN+rVV10 relaxation, 2 runs (12 atoms): 12 s (75 k-points, 2 steps) and 15 s (32 k-points, 7 steps) on 16 vCPUs (Intel Xeon).", "r²SCAN+rVV10 single point with band energies (12 atoms, 48 k-points, bands at 65 k-points): 20 s on 16 vCPUs (Intel Xeon).", "r²SCAN+rVV10 single point with band energies (12 atoms, 48 k-points, bands at 10 k-points): 19 s on 4 vCPUs (Intel Xeon).", "r²SCAN+rVV10+SOC single point with band energies (12 atoms, 32 k-points, bands at 9 k-points): 15 s on 16 vCPUs (Intel Xeon).", "r²SCAN+rVV10+SOC single point with density of states (12 atoms, 45 k-points, 360-point k-mesh for the density of states): 4.8 min on 16 vCPUs (Intel Xeon).", "Together these used 1.7 vCPU-hours."]}}